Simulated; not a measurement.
{"step": "TaBr* → Ta* + Br*", "covered_by": "Al*, 9 in the cell, or 6.5 a nm²", "face": "Al₃Ta(110)", "about": "Part of a network of reactions for the thermal atomic layer deposition of Al3Ta on itself. The slab was cut from the crystal at rev-vdW-DF2's lattice (a = 3.846, c = 8.550 Å), and is 8.1 Å thick, with its lowest 57% of atoms held and Al outermost. In rev-vdW-DF2 it had the lowest surface energy of 23 endings of 9 low-index faces that aren't polar, each in its smallest cell, at chemical potentials midway between those of the film's equilibria with its two neighbouring solids. In rev-vdW-DF2's tests of this slab with Cl, CO and an adatom, a finer k-mesh than the energies' moved an energy of adsorption by up to 0.01 eV (0.7%), a wider cell (where the site was the same) by 0.01 eV (0.6%), and more held layers by 0.04 eV (2.3%), where the percentages are of those energies' mean size.", "method": "Plane-wave PAW DFT in our DFT code. rev-vdW-DF2 made the structures and vibrations, from starts that learned potentials proposed, and r²SCAN+rVV10, optB88-vdW and RPBE are single points on those structures. optB88-vdW is close kin to rev-vdW-DF2, so their agreement shows little. RPBE has no dispersion, so it binds large fragments too weakly, to the slab and to each other. A star marks what is adsorbed. Energies are electronic, with no zero-point energy unless they say so. PET-MAD ran with D3 dispersion. The slab is Al66Ta18, with its lowest 48 atoms held, in a cell of 1.40 nm² by 25 Å, with a dipole correction. Its k-mesh is 2×2 shifted for structures and 3×3 for energies, which are extrapolated from a Gaussian smearing of 0.2 eV. Each energy had a search for lower electronic states. rev-vdW-DF2's also tested for a magnet, and the other methods have spin only where it found one. In a bond or a structure the slab's atoms are marked (s) and the layer's (l), and z is from the slab's highest atom under the layer alone. Atoms count as bonded within 1.22 times the sum of their covalent radii plus 0.1 Å, and hollows of different stacking aren't told apart. Wavenumbers are with the slab held still, so by the reduced mass the stretch of a bond to one of its atoms is too low, by up to about half where that atom is much the lighter. The layer is held still too, so the stretch of a heavy atom's bond to one of its light atoms can be several times too low. The layer serves as the surface. Its atoms stay near their places in the lowest arrangement found in which all touch the slab, and none of the slab's moves by over about 1.8 Å. Each energy is taken against that layer alone. Whatever the equation names is added to the whole layer. Whether such a layer would form, or last at a process's temperature, isn't tested here. Each reactant and product is at its lowest found, in a cell of its own with the whole layer.", "the_layer_alone_in_rev-vdW-DF2": {"copies_by_their_bonds": {"Al to 5 Al": 5, "Al to 4 Al and 1 Ta": 4}, "contacts_of_bonding_length_between_copies": {"Al–Al": 8}}, "search": "The learned potential PET-MAD began 18 scans and 40 guesses with the bonds half made, and refined the lowest. DFT tried 2 of its lowest paths, and a lower one may exist. Moves between sites are taken to be faster than the step.", "known_errors": ["Against 15 barriers of small molecules on Ru, Rh, Ir and NiAl, derived from measurements (three are those of functionals that match molecular beams, one of them RPBE), the mean absolute error was 0.41 eV (46% of the mean size) in rev-vdW-DF2, 0.50 (55%) in r²SCAN+rVV10, 0.35 (39%) in optB88-vdW and 0.16 (18%) in RPBE. On average rev-vdW-DF2 put the 7 from the gas 0.56 eV (77%) too low, the 5 splittings on the surface 0.29 eV (31%) too low and the 3 recombinations 0.28 eV (22%) too high. In rev-vdW-DF2, 29 differences between them of over 0.2 eV (0.87 on average) were 58% off, and 86% had the right sign. So rev-vdW-DF2 missed our pass mark (0.2 eV and 25%, with differences under 50% off and 85% right in sign). RPBE met it. Trends between faces are barely tested. No measured case had a halogen, a precursor or a large ligand, or was on Mo or a silicide.", "In all 26 whole reactions that were checked against tabulated enthalpies (of metal halides, carbonyls and RuO₄), all four methods put the way from the gaseous precursor to the film too far uphill, by a mean 1.6 to 1.9 eV a molecule (47% to 57% of the mean size). Their spread doesn't show this error, and how it's shared among the steps is unknown.", "That check is of clean faces. Among spectators only two values were checked, water's binding among O on Ru and CO's barrier to burning among O on Rh (with 0.44 of a layer, against the measured 0.5), and the mean absolute error was 0.18 eV (20% of the mean size) in rev-vdW-DF2, 0.33 (37%) in r²SCAN+rVV10, 0.18 (21%) in optB88-vdW and 0.27 (30%) in RPBE. These are too few for a pass.", "A lower arrangement may exist. A fragment that is no step's reactant has seldom had such a start.", "Of 161 random states and tops on covered faces, a search twice as long from another seed found one lower by over 0.1 eV for 29 (18%), by 1.12 eV at most, and only a higher one for 25. It found one for 1 of the 2 that had none.", "In 14 random cases with no spin in the narrower cells, VASP's r²SCAN+rVV10 gave the saddles' heights over their two ends within 0.008 eV of this program's on average (1.0% of their mean size), and 0.04 eV at worst."], "outcome": "The top is a saddle that was converged on DFT's forces, with a negative curvature along its mode. DFT relaxations from its two sides gave the structures before and after it. Those could stop at 0.05 eV/Å, so either may be a shelf and no true minimum.", "top_above_the_reactants_eV": {"covered": {"rev-vdW-DF2": 1.09, "r²SCAN+rVV10": 1.15, "optB88-vdW": 0.98, "RPBE": 1.07, "range": "0.17 eV, 16% of their mean size (0.17 eV without RPBE)"}, "clean": {"rev-vdW-DF2": 0.88, "r²SCAN+rVV10": 1.14, "optB88-vdW": 0.86, "RPBE": 0.98}}, "top_above_the_products_eV": {"covered": {"rev-vdW-DF2": 0.35, "r²SCAN+rVV10": 0.23, "optB88-vdW": 0.22, "RPBE": 0.17, "range": "0.18 eV, 74% of their mean size (0.13 eV without RPBE)"}, "clean": {"rev-vdW-DF2": 0.17, "r²SCAN+rVV10": 0.17, "optB88-vdW": 0.15, "RPBE": 0.15}}, "reaction_energy_eV": {"covered": {"rev-vdW-DF2": 0.74, "r²SCAN+rVV10": 0.92, "optB88-vdW": 0.76, "RPBE": 0.9, "range": "0.18 eV, 22% of their mean size (0.18 eV without RPBE)", "signs": "agree"}, "clean": {"rev-vdW-DF2": 0.7, "r²SCAN+rVV10": 0.97, "optB88-vdW": 0.71, "RPBE": 0.83}}, "rise_of_the_top_from_the_clean_face_eV": {"rev-vdW-DF2": -0.35, "r²SCAN+rVV10": -0.5, "optB88-vdW": -0.41, "RPBE": -0.27, "range": "0.23 eV, 60% of their mean size (0.15 eV without RPBE)", "signs": "agree"}, "rates": {"about": "By transition-state theory, at kT/h over the highest in free energy of the top and the two sides, with no tunnelling, diffusion or count of equivalent paths. Where two fragments meet, a constant is per site, and is to be multiplied by both coverages. The adsorbate's atoms vibrate harmonically on a rigid slab, with imaginary modes and those under 50 cm⁻¹ raised to that, which understates the entropy of what is loosely bound. They leave out the layer's own vibrations and the entropy of its arrangements.", "°C": [200, 300, 400], "forward": {"rev-vdW-DF2_zero_point_change_to_the_top_eV": 0.0, "rev-vdW-DF2_prefactor_over_the_top_at_300_°C_per_s": "1.3e+12", "log10_rate_constant_per_s": {"rev-vdW-DF2": [0.5, 2.6, 4.0], "r²SCAN+rVV10": [-0.1, 2.0, 3.5], "optB88-vdW": [1.7, 3.6, 4.8], "RPBE": [0.8, 2.8, 4.2], "range": [1.8, 1.6, 1.3], "range_without_RPBE": [1.8, 1.6, 1.3]}}, "backward": {"rev-vdW-DF2_zero_point_change_to_the_top_eV": 0.0, "rev-vdW-DF2_prefactor_over_the_top_at_300_°C_per_s": "1.2e+12", "log10_rate_constant_per_s": {"rev-vdW-DF2": [8.4, 9.0, 9.5], "r²SCAN+rVV10": [9.6, 10.1, 10.4], "optB88-vdW": [9.8, 10.2, 10.4], "RPBE": [10.2, 10.6, 10.8], "range": [1.8, 1.6, 1.3], "range_without_RPBE": [1.4, 1.2, 0.9]}}}, "in_rev-vdW-DF2": {"apart": {"TaBr*": "Ta to 6 Al and 1 Ta", "Ta*": "Ta to 6 Al and 1 Ta", "Br*": "Br to 3 Al"}, "along_the_path": {"before": {"eV_against_the_top_on_the_structures_mesh": -0.6, "parting_Ta1–Br2_Å": 2.46, "bonded": "Ta to 7 Al"}, "top": {"eV_against_the_top_on_the_structures_mesh": 0.0, "parting_Ta1–Br2_Å": 3.9, "bonded": "Ta to 7 Al; Br to 1 Al"}, "after": {"eV_against_the_top_on_the_structures_mesh": -0.02, "parting_Ta1–Br2_Å": 4.51, "bonded": "Ta to 7 Al; Br to 1 Al"}}, "at_the_top": {"bonds_to_the_slab_Å": {"Ta1–Al(l)": [2.66, 2.69, 2.72, 2.85, 2.88], "Ta1–Al(s)": [2.7, 2.8], "Br2–Al(l)": [2.33]}, "bader_charge_e": -1.68, "bader_charges_e": {"Ta1": -0.91, "Br2": -0.77}, "work_function_eV": {"the_layer_alone": 4.29, "with_it": 4.59}, "wavenumbers_cm-1": "24i 34 106 113 126 181", "structure_Å": "Ta1 0.00 0.00 2.29; Br2 -0.02 -3.23 4.47; Al(s) 1.13 0.53 -0.10; Al(s) -1.56 0.61 0.04; Al(l) -2.12 -1.60 1.25; Al(l) -0.24 2.48 1.37; Al(l) -0.07 -2.88 2.17; Al(l) 2.41 1.19 2.25; Al(l) 2.04 -1.51 1.32"}}, "doubts": ["Some of these results are doubtful; see the notes after them."], "notes_on_the_results": {"doubts": ["In rev-vdW-DF2 1 of 3 starts of Ta* didn't stay as they were. The lowest of those moved an atom of the surface by 2.0 Å, 0.08 eV above the given state.", "The top moves distant atoms of the slab or the layer by up to 0.5 Å, so its energy may include a change of the face itself."]}, "run_times": ["a search for a fragment's layers with the learned potential PET-MAD (114 atoms): 2,377 s on 16 vCPUs (AMD EPYC).", "anneals by molecular dynamics, and relaxations with a learned potential, and not DFT (93 atoms): 103 s on one shared H100.", "relaxations with a learned potential, and not DFT (93 atoms): 2 s on one shared H100.", "rev-vdW-DF2 relaxation of a slab in our DFT code, 5 runs (93 atoms): 68 to 175 s each on 16 vCPUs (AMD EPYC).", "rev-vdW-DF2 single point on a slab in our DFT code, with a search for lower electronic states, 3 runs (93 to 95 atoms): 84 to 485 s each on 16 vCPUs (AMD EPYC, Intel Xeon).", "a search for a fragment's poses with the learned potential PET-MAD (95 atoms): 259 s on 16 vCPUs (AMD EPYC).", "a search for a step's saddles with the learned potential PET-MAD (95 atoms): 927 s on 16 vCPUs (AMD EPYC).", "rev-vdW-DF2 search for a saddle and its ends in our DFT code, with the learned potential PET-MAD choosing the steps (95 atoms): 608 s on 16 vCPUs (AMD EPYC).", "r²SCAN+rVV10 single point on a slab in our DFT code, with a search for lower electronic states, 2 runs (93 to 95 atoms): 219 to 236 s each on 16 vCPUs (AMD EPYC, Intel Xeon).", "optB88-vdW single point on a slab in our DFT code, with a search for lower electronic states, 2 runs (93 to 95 atoms): 47 to 60 s each on 16 vCPUs (AMD EPYC).", "RPBE single point on a slab in our DFT code, with a search for lower electronic states, 2 runs (93 to 95 atoms): 39 to 87 s each on 16 vCPUs (AMD EPYC).", "rev-vdW-DF2 force constants of an adsorbate by finite differences in our DFT code (95 atoms): 155 s on 16 vCPUs (AMD EPYC)."]}